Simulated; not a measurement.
{"material": "HfTe3", "space_group": "P2_1/m (11)", "method": "Plane-wave PAW DFT in our DFT code, on a perfect, fully ordered crystal, which may really be disordered, or stable only at another pressure or temperature. The main method, r²SCAN, relaxed it at 0 K within its space group, and searched its primitive cell for a lower electronic or magnetic state. Its Fermi surface is in r²SCAN, PBEsol, LAK (the meta-GGA of Lebeda, Aschebrock and Kümmel), HSE06 and r²SCAN with spin–orbit coupling, all from that structure and any moments, with no further search. Spin–orbit coupling is left out unless it's named. The interpolated bands were cut into sheets at a row of energies, for a thermal mean at 295 K, and Chambers's formula was summed over the electrons' semiclassical orbits on them, without magnetic breakdown. Except in any section on phonons, the scattering isn't calculated. Every state is assumed to have either the same mean free path λ or the same relaxation time, whose size then cancels from the weak-field Hall coefficient. In r²SCAN with spin–orbit coupling the sheets are the program's coarser ones, since the run with the usual ones failed. The Hall tensors for assumed scattering in r²SCAN, PBEsol, LAK, HSE06 and r²SCAN with spin–orbit coupling, at 295 and 0 K, and any bands' parts of them, come instead from further runs, in which our own code summed the weak-field limit of Chambers's formula over the sheets' triangles, with no orbits. Those sheets were cut at the usual accuracy.", "definitions": "The Hall tensor R is that of E = (R B) × J, and is negative for electrons. Its mean is a third of its trace. The Hall density is 1/|eR|, from that mean, and counts the carriers only for a single round pocket. ρλ is the resistivity times an equal path, and its mean is that of the mean conductivity. The Hall mobility is the size of the mean R over the mean resistivity, so in an anisotropic metal it mixes directions. It's left out where the anisotropy is extreme, or puts it above the mobility for every choice of axes. The ballistic conductance is per area of the named plane. x lies along a, y in the plane of a and b, and z at right angles to both.", "tests": "Our tests, as shares of a Hall tensor's largest component (or of 0.5e-10 m³/C, if that is more), for assumed scattering: in the main method, finer meshes and sheets moved about 4,000 metals' tensors at 0 K by a median 0.3%, about one in 100 by over 10%, and the worst by 56%. Our own sum over the triangles stands in for the orbits where the usual sheets failed, where ρλ differs over tenfold between directions, or where the tensors at 0 and 295 K lie very far apart. In PBEsol, VASP with BoltzTraP2 repeated 131 cells of up to 8 atoms within a median 2.5% for equal paths and 5% for equal times, though a tenth were over about 20% off, and the worst 73%. The finer settings moved the mean transverse magnetoresistance at 100 T nm by a median 0.3% of itself and up to 20%, where it's over 0.001%. HSE06's k-mesh is twice as coarse as the others', and neither it nor the phonons' meshes were tested.", "lab_check": "Our Hall coefficients missed their lab check, which was fixed beforehand for equal paths. In 15 nonmagnetic compounds at room temperature, two of them silicides and none an aluminide, the main method's differed from the measured ones by a median 59%, with one sign wrong, and 5 of 14 elements' signs were wrong too. For equal times the compounds' differed by 57%, with no sign wrong. With the phonons' own scattering they differed by 39%, with no sign wrong, in the 14 that gave a value. Most of the measurements are of films or were read off figures, and three doubtful ones were left out. Other studies of three of our worst misses, which we looked for only afterwards, differ from those used by up to tenfold and lie nearer to ours, so these figures may overstate our errors up to twofold.", "series": ["The Hf–Te system: Hall coefficients"], "doubts": ["Dispersion may matter to its structure, and was left out, so any weakly bound layers or chains may lie too far apart.", "Some of these results are doubtful; see the notes after them."], "with_the_phonons'_scattering": "Its phonons weren't calculated, so its stability is unchecked too.", "Hall_coefficient_at_295_K_for_assumed_scattering_1e-10_m3_C": {"r²SCAN": {"equal_mean_free_paths": {"xx": 11.3, "xz": 1.71, "yy": -59.7, "zx": 0.079, "zz": 4.57, "mean": -14.6}, "equal_relaxation_times": {"xx": 6.46, "xz": 2.55, "yy": -34.5, "zx": 0.035, "zz": 2.99, "mean": -8.35}}, "PBEsol": {"equal_mean_free_paths": {"xx": 12.4, "xz": 0.695, "yy": -46.0, "zx": 0.041, "zz": 3.68, "mean": -9.97}, "equal_relaxation_times": {"xx": 5.69, "xz": 1.83, "yy": -27.2, "zx": 0.025, "zz": 1.74, "mean": -6.58}}, "LAK": {"equal_mean_free_paths": {"xx": 10.3, "xz": 2.97, "yy": -67.0, "zx": 0.12, "zz": 5.12, "mean": -17.2}, "equal_relaxation_times": {"xx": 5.96, "xz": 3.12, "yy": -38.5, "zx": 0.049, "zz": 3.56, "mean": -9.67}}, "HSE06": {"equal_mean_free_paths": {"xx": 10.5, "xz": 3.45, "yy": -97.2, "zx": 0.116, "zz": 4.76, "mean": -27.3}, "equal_relaxation_times": {"xx": 7.91, "xz": 4.65, "yy": -60.5, "zx": 0.076, "zz": 5.76, "mean": -15.6}}, "r²SCAN with spin–orbit coupling": {"equal_mean_free_paths": {"xx": 32.6, "xz": 4.49, "yy": -35.9, "zx": 0.315, "zz": 2.24, "mean": -0.354}, "equal_relaxation_times": {"xx": 23.7, "xz": 6.31, "yy": -18.5, "zx": 0.115, "zz": 0.127, "mean": 1.78}}}, "its_mean_for_equal_paths": {"sign": "All 5 methods with a value have it negative, though they share that assumption.", "range_across_methods_1e-10_m3_C": 26.9, "as_percent_of_their_mean_size": 190.0, "equal_times_give_the_opposite_sign_in": ["r²SCAN with spin–orbit coupling"]}, "from_that_mean": {"r²SCAN": {"sign": "as of electrons", "Hall_density_1e22_per_cm3": 0.427, "Hall_density_per_atom": 0.129}, "PBEsol": {"sign": "as of electrons", "Hall_density_1e22_per_cm3": 0.626, "Hall_density_per_atom": 0.19}, "LAK": {"sign": "as of electrons", "Hall_density_1e22_per_cm3": 0.363, "Hall_density_per_atom": 0.11}, "HSE06": {"sign": "as of electrons", "Hall_density_1e22_per_cm3": 0.228, "Hall_density_per_atom": 0.0693}}, "by_band_in_r²SCAN_for_equal_paths": {"about": "The bands near the Fermi level, upwards in energy, but for those with next to no part. Two that a screw axis sticks together on a face of the zone count as one.", "bands": [{"percent_of_the_conductivity": 30.7, "part_of_the_mean_Hall_coefficient_1e-10_m3_C": 6.0}, {"percent_of_the_conductivity": 69.3, "part_of_the_mean_Hall_coefficient_1e-10_m3_C": -20.6}]}, "magnetoresistance": {"about": "The rise of the resistivity in a field, in % and to no finer than 0.001, for equal paths. It depends only on the field times the path. A mean is over fields and currents along x, y and z. These values have no lab check.", "transverse_mean": {"r²SCAN": {"100 T nm": 1.7, "1000 T nm": 42.0}, "PBEsol": {"100 T nm": 1.7, "1000 T nm": 40.0}, "LAK": {"100 T nm": 1.7, "1000 T nm": 42.0}, "HSE06": {"100 T nm": 2.5, "1000 T nm": 51.0}, "r²SCAN with spin–orbit coupling": {"100 T nm": 1.3, "1000 T nm": 44.0}}, "longitudinal_mean": {"r²SCAN": {"100 T nm": 0.87, "1000 T nm": 14.0}, "PBEsol": {"100 T nm": 0.9, "1000 T nm": 14.0}, "LAK": {"100 T nm": 0.83, "1000 T nm": 14.0}, "HSE06": {"100 T nm": 1.0, "1000 T nm": 14.0}, "r²SCAN with spin–orbit coupling": {"100 T nm": 0.72, "1000 T nm": 14.0}}, "in_r²SCAN_at_100_T_nm": {"field along x": {"current along x": 0.059, "current along y": 0.12, "current along z": 0.78}, "field along y": {"current along x": 1.0, "current along y": 0.26, "current along z": 6.0}, "field along z": {"current along x": 0.91, "current along y": 1.4, "current along z": 2.3}}}, "Fermi_surface": {"r²SCAN": {"rho_lambda_1e-16_ohm_m2": {"xx": 14.6, "xz": -1.07, "yy": 49.3, "zx": -1.07, "zz": 404.0, "mean": 32.9}, "mean_speed_1e5_m_s": 6.48, "ballistic_conductance_1e15_S_m2": {"(001)": 0.0468, "(100)": 0.368, "(010)": 0.144, "(110)": 0.268, "(101)": 0.305, "(011)": 0.137, "(111)": 0.251}}, "PBEsol": {"rho_lambda_1e-16_ohm_m2": {"xx": 14.3, "xz": -0.468, "yy": 42.3, "zx": -0.468, "zz": 343.0, "mean": 31.0}, "mean_speed_1e5_m_s": 6.83, "ballistic_conductance_1e15_S_m2": {"(001)": 0.0517, "(100)": 0.381, "(010)": 0.164, "(110)": 0.286, "(101)": 0.315, "(011)": 0.156, "(111)": 0.268}}, "LAK": {"rho_lambda_1e-16_ohm_m2": {"xx": 14.7, "xz": -1.07, "yy": 52.0, "zx": -1.07, "zz": 413.0, "mean": 33.5}, "mean_speed_1e5_m_s": 6.33, "ballistic_conductance_1e15_S_m2": {"(001)": 0.0467, "(100)": 0.364, "(010)": 0.136, "(110)": 0.262, "(101)": 0.3, "(011)": 0.13, "(111)": 0.246}}, "HSE06": {"rho_lambda_1e-16_ohm_m2": {"xx": 17.1, "xz": 0.145, "yy": 61.0, "zx": 0.145, "zz": 486.0, "mean": 38.9}, "mean_speed_1e5_m_s": 5.79, "ballistic_conductance_1e15_S_m2": {"(001)": 0.0405, "(100)": 0.314, "(010)": 0.118, "(110)": 0.225, "(101)": 0.259, "(011)": 0.112, "(111)": 0.211}}, "r²SCAN with spin–orbit coupling": {"rho_lambda_1e-16_ohm_m2": {"xx": 15.7, "xz": -1.45, "yy": 54.2, "zx": -1.45, "zz": 367.0, "mean": 35.4}, "mean_speed_1e5_m_s": 6.68, "ballistic_conductance_1e15_S_m2": {"(001)": 0.0481, "(100)": 0.341, "(010)": 0.129, "(110)": 0.248, "(101)": 0.282, "(011)": 0.122, "(111)": 0.233}}}, "at_0_K": {"Hall_coefficient_1e-10_m3_C": {"r²SCAN": {"equal_mean_free_paths": {"xx": 10.0, "xz": 1.54, "yy": -57.0, "zx": 0.08, "zz": 4.74, "mean": -14.1}, "equal_relaxation_times": {"xx": 5.72, "xz": 2.63, "yy": -34.4, "zx": 0.041, "zz": 2.97, "mean": -8.56}}}, "largest_change_of_a_component_with_finer_meshes_and_sheets_in_r²SCAN": {"equal_mean_free_paths": {"1e-10_m3_C": 0.081, "percent_of_the_largest_component": 0.1}, "equal_relaxation_times": {"1e-10_m3_C": 0.052, "percent_of_the_largest_component": 0.2}}}, "copper_calculated_likewise": {"Hall_coefficient_at_295_K_1e-10_m3_C": {"with_the_phonons'_scattering": {"r²SCAN": -0.399, "PBEsol": -0.389, "RPBE": -0.477}, "equal_mean_free_paths": {"r²SCAN": -0.357, "PBEsol": -0.358, "LAK": -0.35, "HSE06": -0.375}, "equal_relaxation_times": {"r²SCAN": -0.452, "PBEsol": -0.453, "LAK": -0.444, "HSE06": -0.472}}, "transverse_magnetoresistance_at_100_T_nm_percent": {"r²SCAN": 0.027, "PBEsol": 0.027, "LAK": 0.027, "HSE06": 0.028}}, "structure_in_r²SCAN": {"conventional_cell": {"lengths_A": [5.9379, 3.9536, 10.4331], "angles_deg": [90.0, 97.66, 90.0]}, "primitive_vectors_A": [[5.9379, 0.0, 0.0], [0.0, 3.9536, 0.0], [-1.3914, 0.0, 10.3399]], "fractional_sites": [["Hf", 0.2123, 0.25, 0.3378], ["Hf", 0.7877, 0.75, 0.6622], ["Te", 0.0639, 0.25, 0.8226], ["Te", 0.9361, 0.75, 0.1774], ["Te", 0.5907, 0.25, 0.826], ["Te", 0.4093, 0.75, 0.174], ["Te", 0.7378, 0.25, 0.4506], ["Te", 0.2622, 0.75, 0.5494]]}, "notes_on_the_results": {"doubts": ["In r²SCAN its ρλ differs 28-fold between directions, so a polycrystal's Hall coefficient can lie far from this mean.", "In r²SCAN, PBEsol, LAK, HSE06 and r²SCAN with spin–orbit coupling it conducts so poorly in some direction that the Hall components with the current or the Hall voltage along it, and so their mean, may be numerically unsure."]}, "run_times": ["r²SCAN relaxation of the crystal, with a search for lower electronic states, in our DFT code (8 atoms): 349 s on 32 vCPUs (Intel Xeon).", "r²SCAN Fermi sheets at 295 K, with their orbits in a magnetic field, in our DFT code (8 atoms): 126 s on 16 vCPUs (AMD EPYC).", "r²SCAN Fermi sheets at 0 K, with their orbits in a magnetic field, in our DFT code, 2 runs (8 atoms): 62 to 73 s each on 16 vCPUs (AMD EPYC, Intel Xeon).", "PBEsol Fermi sheets at 295 K, with their orbits in a magnetic field, in our DFT code (8 atoms): 282 s on 16 vCPUs (Intel Xeon).", "LAK Fermi sheets at 295 K, with their orbits in a magnetic field, in our DFT code (8 atoms): 73 s on 16 vCPUs (AMD EPYC).", "HSE06 Fermi sheets at 295 K, with their orbits in a magnetic field, in our DFT code (8 atoms): 134 s on 16 vCPUs (AMD EPYC).", "r²SCAN with spin–orbit coupling Fermi sheets at 295 K, with their orbits in a magnetic field, in our DFT code, in which at least one calculation stopped for want of memory: 150 s on 16 vCPUs (AMD EPYC).", "r²SCAN with spin–orbit coupling Fermi sheets at 295 K, with their orbits in a magnetic field, in our DFT code (8 atoms): 192 s on 16 vCPUs (Intel Xeon).", "r²SCAN Fermi sheets at 295 K, for the sum over their triangles, in our DFT code (8 atoms): 206 s on 16 vCPUs (AMD EPYC).", "PBEsol Fermi sheets at 295 K, for the sum over their triangles, in our DFT code (8 atoms): 610 s on 16 vCPUs (Intel Xeon).", "LAK Fermi sheets at 295 K, for the sum over their triangles, in our DFT code (8 atoms): 455 s on 16 vCPUs (Intel Xeon).", "HSE06 Fermi sheets at 295 K, for the sum over their triangles, in our DFT code (8 atoms): 474 s on 16 vCPUs (AMD EPYC).", "r²SCAN with spin–orbit coupling Fermi sheets at 295 K, for the sum over their triangles, in our DFT code (8 atoms): 1,975 s on 16 vCPUs (Intel Xeon).", "r²SCAN Fermi sheets at 0 K, for the sum over their triangles, in our DFT code (8 atoms): 65 s on 16 vCPUs (AMD EPYC)."]}